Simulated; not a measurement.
{"formula": "SiC", "space_group": "P6_3mc", "property": "point defect", "of": {"defect": "P on Si's site"}, "method": {"name": "r²SCAN supercell at one k-point, searched from several starting structures in PBEsol, corrected for its size, and set against HSE06's band edges, with the energies of the states that are stable or nearly so from a larger supercell of 156 atoms", "program": "VASP 6.6.1, with our DFT code for the band edges and the permittivity, and pydefect 0.10.1 for the correction", "known_error": "Twenty donors' levels were 0.15 eV from measured ones on average, but the seven deeper than 0.1 eV were 0.4 off and the worst 1.4; formation energies were 0.5 eV off for Schottky and Frenkel pairs, nearly all in halides, and a like calculation of neutral oxygen vacancies was 0.8 eV off; those tests had no larger supercell."}, "notes": ["Charges from +1 to −3 were calculated, in a supercell of 64 atoms whose images lie 9.6 Å apart. There, at one mean-value k-point, away from Γ, VASP relaxed 18 defect structures with PBEsol, and then, with r²SCAN, the best at each charge that the defect held. A relaxation stops, often at its first step in the second functional, once it is predicted to gain under 4 meV more in the first or 8 meV in the second, and that gain is counted. One that runs out of steps may have up to 50 meV left. The size correction (after Kumagai and Oba) uses a static permittivity of 9.6 to 10.7 by axis.", "A DX centre isn't ruled out, since the search has missed that deep state of charge −1 in other such donors. Only the nearest neighbours are listed, so longer bonds may be left out. HSE06 often makes so wide a gap too narrow, by a few tenths of an eV or, in the widest, by over 2 eV, so levels may lie further from one edge or both than is given, and one just inside the true gap may be missed. The edges' error also passes into the formation energies of charged states, and of those with a shallow or localised carrier.", "The remaining notes are on the crystal's structure and ground state.", "The gap in r²SCAN is typically 20 to 30% too narrow, by our tests."], "caution": "Some of these results are doubtful; see the notes after them.", "structure": {"cell": {"a": 3.075, "c": 5.048}, "sites": [["Si", "2b", "1/3", "2/3", 0], ["C", "2b", "1/3", "2/3", 0.3758]], "relaxed_in": "r²SCAN", "starting_structure": "a measured one from the Crystallography Open Database"}, "values": {"host_band_gap_eV": 3.16, "stable_charges": [1, 0], "further_charges_may_be_stable": true, "transition_levels": [{"charges": "+1/0", "above_valence_band_eV": 3.12, "below_conduction_band_eV": 0.05, "kind": "shallow donor"}], "formation_energy_with_fermi_level_at_valence_band_top_eV": {"+1": -1.27, "0": 1.85}, "formation_energy_with_fermi_level_in_mid_gap_eV": 0.31, "growth_for_these_energies": {"favours_the_defect": "most", "chemical_potentials_from_elements_at_0_K_eV": {"P": 0.0, "Si": -0.59}, "in_equilibrium_with": ["elemental C", "elemental P"]}}, "measured": ["Measured on SiC (phase not stated): defect level below the conduction band 60 meV (for P, donor, hexagonal site).", "Measured on SiC (4H, P63mc): defect level below the conduction band 54 meV (for P, donor).", "Measured on SiC (6H, P63mc): defect level below the conduction band 70 meV (for P, donor, one of two levels).", "Measured on SiC (6H, P63mc): defect level below the conduction band 80 meV (for P, donor, hexagonal site).", "Measured on SiC (4H, P63mc): defect level below the conduction band 93 meV (for P, donor).", "Measured on SiC (4H, P63mc): defect level below the conduction band 53 meV (for P, 300 K, donor, hexagonal site)."], "ground_state": {"method": "r²SCAN", "program": "our DFT code", "energy_above_hull_meV_per_atom": 0, "magnetic_order": "none"}, "notes_on_the_results": {"notes": ["Aligned by the mean electrostatic potential, HSE06's valence-band top lies 0.48 eV below r²SCAN's, and its conduction-band bottom 0.02 eV above r²SCAN's, whose gap is 2.66 eV with the supercell's settings. Unless it is said below, a deep level stays put while those edges move, so its depth changes by that edge's shift.", "With r²SCAN, VASP also relaxed the states that are stable or nearly so in a larger supercell, of 156 atoms whose images lie 12.2 Å apart, and corrected them likewise. That changed their energies by −0.01 eV at +1. The results include those changes, while the structures and any other state's energy are the first cell's. Counting from the valence-band top, the first cell alone gave (+1/0) shallow, about 0.048 eV from the conduction-band bottom by a hydrogen-like model.", "The level (+1/0) is shallow: no deeper state of its electron was found by a search that began in PBEsol, and a hydrogen-like model with a calculated band mass of 0.35 free-electron masses binds it by roughly 0.048 eV.", "At a charge of +1, it has 4 C at 1.82 Å, where Si had 4 C at 1.89 Å.", "With the Fermi level at the valence-band top, the formation energy is 5.93 eV at a charge of −1, 10.16 eV at −2 and 14.73 eV at −3. By these runs those charges are never stable, and in a larger cell the defect may not keep them.", "With the Fermi level less than 1.27 eV above the valence-band top its energy is below zero, so it would form until it had pushed the Fermi level back.", "Another form of this crystal is 4 meV per atom lower, so this one may be unstable to a distortion that this supercell can't hold.", "The remaining notes are on the crystal's structure and ground state.", "Another structure of this formula is level with the crystal within the error of its estimate. The estimate rests on a stored DFT result in VASP's r²SCAN, shifted by a fit to the scale of our DFT code's r²SCAN. Only the shift depends on a structure that a learned potential relaxed."]}, "run_times": {"this_property": ["Our DFT code, r²SCAN single point (4 atoms, 320 k-points): 3 s on 4 vCPUs (AMD EPYC).", "Our DFT code, HSE06 single point with band energies (4 atoms, 320 k-points, bands at 1 k-point): 7 s on 16 vCPUs (AMD EPYC).", "Our DFT code, r²SCAN single point with band energies (4 atoms, 600 k-points, bands at 4 k-points): 3 s on 4 vCPUs (AMD EPYC).", "Our DFT code, r²SCAN DFPT Γ-point phonons, permittivity and Born charges with their ground state (4 atoms, 320 k-points, 320-point k-mesh for the density and further k-points of its own for the field's response): 12 s on 4 vCPUs (AMD EPYC).", "pydefect, finite-size charge corrections, 20 runs: 1 to 2 s each on 4 vCPUs (AMD EPYC), summing to 39 s.", "Its runs, timed or not, include those on the perfect crystal, and any on an element, but not those behind its hull of competing phases."]}}